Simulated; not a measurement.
{"formula": "NbIr", "space_group": "P4/mmm", "property": "the elastic constants, and the bulk, shear and Young's moduli, in a hybrid", "method": {"name": "small strains in a hybrid, starting from the crystal as relaxed in HSEsol", "program": "dft", "run_in": "HSEsol", "as_run": ["The DFT code strained the relaxed crystal in HSEsol. Its stresses are corrected for a coarse k-mesh by runs of r²SCAN. r²SCAN has next to no gap there, so that correction is rough."], "in_general": "The crystal is strained slightly along each independent direction, in the hybrid that relaxed it and its own magnetic order. Each cell's atoms are relaxed on a coarse k-mesh, and r²SCAN's change of stress on a fine one corrects for that, except in a magnetic or correlated insulator, or where a strain nearly closes r²SCAN's gap. The moduli are Hill's means at 0 K. The DFT code relaxes the crystal and each strained cell's atoms, and gives the stresses. Our own scripts combine them and fit the constants.", "caveats": ["Those differ slightly, which adds to the error of any difference between the runs, and can by itself fail a check."]}, "caution": "Some of these results are doubtful; see the notes after them.", "values": {"bulk_modulus_in_GPa": 305, "shear_modulus_in_GPa": 120, "Young's_modulus_in_GPa": 318}, "structure": {"cell": {"a": 2.828, "c": 3.837}, "sites": [["Nb", "1a", 0, 0, 0], ["Ir", "1d", 0.5, 0.5, 0.5]], "relaxed_in": "HSEsol", "starting_structure": "a measured one from the Crystallography Open Database"}, "notes_on_the_results": {"notes": ["The DFT code strained the relaxed crystal in HSEsol. Its stresses are corrected for a coarse k-mesh by runs of r²SCAN. r²SCAN has next to no gap there, so that correction is rough.", "Elastic constants in GPa (atoms relaxed under strains of about 2%, x along a and y in the plane of a and b): C₁₁ = 502, C₁₂ = 180, C₁₃ = 210, C₃₃ = 540, C₄₄ = 146, C₆₆ = 51.3.", "A polycrystal, by Hill's mean: bulk modulus 305 GPa, shear modulus 120 GPa, Young's modulus 318 GPa, Poisson's ratio 0.33.", "With 1,944 k-points on the coarse mesh in place of 1,372, the bulk and shear moduli are 305 and 123 GPa, and single strains' stiffnesses move by up to 6%.", "Held at the hybrid's lattice and not its own, and with its atoms relaxed, r²SCAN gives a bulk modulus of 317 GPa and a shear modulus of 123 GPa."], "on_the_method": {"caveats": ["With 1,944 k-points on the coarse mesh in place of 1,372, the bulk and shear moduli are 305 and 123 GPa, and single strains' stiffnesses move by up to 6%."]}}, "run_times": {"this_calculation": ["r²SCAN relaxation in a fixed cell for the elastic constants, 5 runs (2 atoms, 17,661 k-points, 1 step): 9 to 18 s each on 16 vCPUs (AMD EPYC), summing to 63 s.", "HSEsol relaxation in a fixed cell for the elastic constants, 4 runs (2 atoms, 1,372 k-points, 1 step): 50 to 96 s each on 16 vCPUs, summing to 4.5 min.", "r²SCAN single point for the elastic constants, 8 runs (2 atoms): from 8 s (1,372 k-points) to 19 s (1,944 k-points) on 4 vCPUs (Intel Xeon), summing to 95 s.", "r²SCAN single point for the elastic constants, 2 runs (2 atoms, 17,661 k-points): 10 to 11 s each on 16 vCPUs (AMD EPYC).", "r²SCAN single point for the elastic constants, 2 runs (2 atoms, 17,661 k-points): 45 to 47 s each on 4 vCPUs (Intel Xeon).", "HSEsol single point for the elastic constants, 4 runs (2 atoms, 1,944 k-points): 45 s to 2.3 min each on 16 vCPUs, summing to 5.2 min.", "Together these used 3.2 vCPU-hours."]}}